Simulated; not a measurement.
{"formula": "ZrNiPt", "space_group": "Cmcm", "property": "optical response and colour of a metal", "method": {"name": "r²SCAN", "program": "dft", "known_error": "In our tests on 21 metals, its reflectance near 633 nm missed the measured one by 4 percentage points in the median, but by 19 to 28 in copper, TiN and AuAl₂, and in an earlier test by 38 in VN."}, "notes": ["The spectrum is that of independent particles, without local fields or spin–orbit coupling. The free electrons' damping isn't calculated, but taken as 0.1 eV. The transitions between bands are smeared by 0.1 eV, and their lifetimes, which would smooth peaks and dips, are left out.", "A reflectance is a flat surface's at normal incidence, and the colour is that of its mirror reflection in daylight. They and ε are means over polarisations. The film is free-standing and has that mean ε, and the sunlight is AM1.5G. The sphere is far smaller than the wavelength, and a value for a range is a mean over photon energy.", "The lowest plasmon is taken as the first energy at which ε₁ rises through zero with an ε₂ under 2, or under 5 if that zero is sharp. The strongest peak of energy loss can lie far higher. Over 8 eV ε₁ often grazes zero, so the plasmon can be many eV wide, and another zero could have counted. Its energy hasn't been tested against measurement."], "structure": {"cell": {"a": 4.039, "b": 8.665, "c": 5.369}, "sites": [["Zr", "4c", 0, 0.3084, 0.25], ["Ni", "4c", 0, 0.6099, 0.25], ["Pt", "4a", 0, 0, 0]], "relaxed_in": "r²SCAN", "starting_structure": "a calculated one from the Alexandria database"}, "values": {"unscreened_plasma_energy_of_free_electrons_eV": 3.84, "least_unscreened_plasma_energy_over_polarisations_eV": 3.22, "polarisation_of_plasmon_and_onset": "along a", "lowest_plasmon_eV": 12.85, "interband_onset_eV": null, "reflectance_percent": {"450 nm": 53, "550 nm": 59, "633 nm": 60, "650 nm": 60}, "permittivity_at_633_nm": {"ε1": -2.0, "ε2": 28}, "interband_ε2": {"0.5 eV": 69, "0.75 eV": 57, "1 eV": 44, "1.25 eV": 37, "1.5 eV": 35, "2 eV": 27, "3 eV": 18, "5 eV": 9.7}, "plasmonic_quality_−ε1/ε2_at_633_nm": 0.07, "colour_CIELAB": {"L*": 81, "a*": 0, "b*": 5, "C*": 5}, "sunlight_absorbed_by_an_opaque_piece_percent": 39, "daylight_through_a_10_nm_film_percent": 19, "width_of_hyperbolic_range_eV": 0.0, "absorption_of_a_small_sphere_in_water_um2_per_um3": {"400 to 700 nm": 13, "700 to 1350 nm": 4.0}, "mean_interband_ε2_from_800_to_2500_nm": 47}, "ground_state": {"method": "r²SCAN", "program": "dft", "energy_above_hull_meV_per_atom": 61, "magnetic_order": "none"}, "notes_on_the_results": {"notes": ["The free electrons' plasma energy is 3.84 eV (4.2 along a, 3.2 along b and 4.0 along c). The plasmon is given for light polarised along a, where the crystal conducts best. That polarisation's ε₁ first rises through zero at 2.61 eV, but with an ε₂ of 17 that is too damped to count as a plasmon. The lowest zero that is sharp, or has little loss, is the plasmon at 12.85 eV.", "For light polarised along a, the ε₂ of the transitions between bands is already over 1 at 0.3 eV, the lowest energy that is looked at, so no onset is given. A clear window, in which it stays under 1 just above the plasmon, is looked for only where the plasmon lies under 5 eV.", "At 633 nm, by axis, ε is −7.5 + 25i along a, 5.4 + 26i along b and −3.9 + 31i along c. Depending on the polarisation, it reflects 63% along a, 55% along b and 63% along c, a contrast of 8 points.", "The absorption of a small sphere of it in water has no strong, clear peak between 0.5 and 5 eV, but rises to 56 μm² per μm³ by 5 eV. The sphere's plasmon needs ε₁ near −3.5 and a small ε₂.", "From 0.57 eV to 1.57 eV, ε₁ is negative for one polarisation and positive for another, and that is the widest of several such stretches. But to count as hyperbolic it has to be larger in size than ε₂ in both, and no such range is 0.05 eV wide. Within that stretch it comes nearest at 0.85 eV, where ε is −11 + 62i along a, 12 + 46i along b and −15 + 55i along c."]}, "run_times": {"this_property": ["r²SCAN single point with independent-particle optics (6 atoms, 600 k-points, 300-point k-mesh for the optics, 108 bands, k·p interpolation between the k-points): 92 s on 4 vCPUs (AMD EPYC)."]}}